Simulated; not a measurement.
{"formula": "SnSO4", "space_group": "Pnma", "property": "Mössbauer parameters", "of": {"nucleus": "119Sn"}, "method": {"name": "r²SCAN+rVV10", "program": "dft", "known_error": "In our tests its isomer shifts missed 27 measured ones by 0.12 mm/s on average, and its splittings were typically a quarter off, and too large for tin(II)."}, "notes": ["The parameters are for atoms at rest. Velocities are for the γ ray of 23.87 keV. The splitting has the sign of eQVzz, for the excited level's tabulated quadrupole moment Q of −132 mb (Stone, IAEA, INDC(NDS)-0833, 2021).", "The isomer shift is against CaSnO₃ or SnO₂, from the density at the nucleus by a straight line that is fitted to the measured shifts of 27 sites. How well it ranks similar crystals hasn't been tested.", "Spin–orbit coupling is left out, which can move the gradients at and beside Sn. In our tests it moved some heavy elements' by next to nothing, and Bi's in Bi₂Se₃ by over half.", "The remaining notes are on the crystal's structure and ground state.", "The gap in r²SCAN+rVV10 is typically 20 to 30% too narrow, by our tests."], "values": {"sites": {"Sn": {"isomer_shift_mm_per_s": 4.0, "quadrupole_splitting_mm_per_s": 1.37, "Vzz_1e21_V_per_m2": -16.6, "asymmetry": 0.06, "Vzz_axis": "at 50° to its shortest bond (to O)"}}}, "structure": {"cell": {"a": 8.75, "b": 5.339, "c": 7.093}, "sites": [["Sn", "4c", 0.2153, 0.25, 0.2167], ["S", "4c", 0.0775, 0.25, 0.6767], ["O", "4c", 0.2014, 0.25, 0.5317], ["O", "4c", 0.4244, 0.25, 0.9037], ["O", "8d", 0.1002, 0.0229, 0.7964]], "relaxed_in": "r²SCAN+rVV10", "starting_structure": "a measured one from the Crystallography Open Database"}, "measured": ["The measured isomer shift of its Sn atoms is 3.969 mm/s, against CaSnO₃, at 78 K, by Mössbauer spectroscopy, on a powder (Hämmer et al., Dalton Transactions, 2021).", "The measured quadrupole splitting of its Sn atoms is 0.992 mm/s, at 78 K, by Mössbauer spectroscopy, on a powder (Hämmer et al., Dalton Transactions, 2021)."], "ground_state": {"method": "r²SCAN+rVV10", "program": "dft", "energy_above_hull_meV_per_atom": 54, "magnetic_order": "none"}, "notes_on_the_results": {"notes": ["By Löwdin's projections, Sn's valence shell holds 1.87 s and 1.08 p electrons, of which the p orbital along the axis of Vzz holds 0.47 electrons, and the two across it 0.30 each on average. These counts move charge from anions to cations, so they compare only between sites with like neighbours, and to about 0.03 electron. In our tests an imbalance of under 0.2 electron followed the gradient poorly. In a few test crystals an s electron was worth about +3.6 mm/s of shift, and a p electron −0.4."]}, "run_times": {"this_property": ["r²SCAN+rVV10 single point with electric field gradients (24 atoms, 120 k-points): 10 s on 16 vCPUs (AMD EPYC).", "r²SCAN+rVV10 single point (24 atoms, 120 k-points): 13 s on 16 vCPUs (AMD EPYC).", "Together these used 6.1 vCPU-minutes."]}}